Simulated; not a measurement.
{"formula": "Ca4Si2O7F2", "space_group": "P2_1/c", "property": "point defect", "of": {"defect": "S on F's site", "site": ["F", "4e", 0.4274, 0.505, 0.6003]}, "method": {"name": "HSE06 supercell at one k-point, with the atoms held where r²SCAN left them after a search in PBEsol, and corrected for its size", "program": "VASP 6.6.1, with our DFT code for the band gap and the permittivities, and pydefect 0.10.1 for the correction"}, "notes": ["Only the nearest neighbours are listed, so longer bonds may be left out.", "The remaining notes are on the crystal's structure and ground state.", "The gap in r²SCAN is typically 20 to 30% too narrow, by our tests."], "caution": "Some of these results are doubtful; see the notes after them.", "values": {"host_band_gap_eV": 6.45, "stable_charges": [3, 2, 1, -1], "further_charges_may_be_stable": true, "transition_levels": [{"charges": "+3/+2", "above_valence_band_eV": 0.41, "below_conduction_band_eV": 6.04}, {"charges": "+2/+1", "above_valence_band_eV": 1.46, "below_conduction_band_eV": 4.99}, {"charges": "+1/-1", "above_valence_band_eV": 2.27, "below_conduction_band_eV": 4.18}]}, "structure": {"cell": {"a": 7.524, "b": 10.527, "c": 10.88, "beta": 109.5}, "sites": [["Ca", "4e", 0.0296, 0.0847, 0.3159], ["Ca", "4e", 0.1639, 0.6326, 0.586], ["Ca", "4e", 0.3298, 0.1351, 0.9239], ["Ca", "4e", 0.4703, 0.5964, 0.2007], ["Si", "4e", 0.227, 0.194, 0.6326], ["Si", "4e", 0.3477, 0.6918, 0.8778], ["O", "4e", 0.0887, 0.2358, 0.4904], ["O", "4e", 0.2184, 0.0467, 0.67], ["O", "4e", 0.2291, 0.2187, 0.2559], ["O", "4e", 0.2209, 0.7195, 0.2599], ["O", "4e", 0.3024, 0.5447, 0.8374], ["O", "4e", 0.3612, 0.7324, 0.0242], ["O", "4e", 0.4363, 0.2292, 0.6209], ["F", "4e", 0.0748, -0.0005, 0.8968], ["F", "4e", 0.4274, 0.505, 0.6003]], "relaxed_in": "r²SCAN", "starting_structure": "a measured one from the Crystallography Open Database"}, "ground_state": {"method": "r²SCAN", "program": "our DFT code", "energy_above_hull_meV_per_atom": 0, "magnetic_order": "none"}, "notes_on_the_results": {"notes": ["Charges from +3 to −1 were calculated, in a supercell of 120 atoms whose images lie 11.0 Å apart. There, at one mean-value k-point, away from Γ, VASP relaxed 16 defect structures with PBEsol, and then, with r²SCAN, the best at each charge that the defect held. A relaxation stops, often at its first step in the second functional, once it is predicted to gain under 4 meV more in the first or 8 meV in the second, and that gain is counted. One that runs out of steps may have up to 50 meV left. The size correction (after Kumagai and Oba) uses a static permittivity of 7.8 to 9.0 by axis. Of two sites it is on the one that is lowest at a charge of −1, by 0.16 eV in PBEsol. Its other charges were started only there, and on another site its levels may differ.", "VASP then ran HSE06 on five of the defect's structures and on the perfect cell, with the atoms held. Those are the states that were stable in r²SCAN or might become so, and the hybrid hasn't tested any other charge. The valence-band top is the perfect cell's highest level, moved by r²SCAN's step from its k-point to the true top, and the gap of 6.5 eV is HSE06's by our DFT code.", "As the Fermi level rises through the gap, the defect's charge goes from +3 to +2, then +1, then −1. (+3/+2) lies 0.41 eV above the valence-band top and 6.04 eV below the conduction-band bottom. (+2/+1) lies 1.46 eV above the valence-band top and 4.99 eV below the conduction-band bottom. (+1/−1) lies 2.27 eV above the valence-band top and 4.18 eV below the conduction-band bottom. It takes more than one electron at once, but there the charge 0 lies 0.09 eV higher, so near that a negative U isn't shown.", "Counting from the valence-band top, the study from r²SCAN's energies, in the same gap, has (+3/+2) at 0.19 eV; (+2/+1) at 1.48 eV; (+1/0) at 2.08 eV; (0/−1) at 2.24 eV.", "At a charge of −1, it has 4 Ca at 2.57 to 2.61 Å, where F had 4 Ca at 2.30 to 2.37 Å and 1 F at 2.75 Å (of which 1 F is now 3.15 Å away), and lies 0.3 Å off the site. At a charge of +1, it has 1 O at 1.75 Å, where F had 4 Ca at 2.30 to 2.37 Å and 1 F at 2.75 Å (of which 4 Ca are now 2.64 to 2.99 Å away and 1 F is now 3.17 Å away), and lies 0.8 Å off the site, and 2 Ca atoms have moved 0.7 to 0.8 Å away from the defect's site. At a charge of +2, with one unpaired electron and 90% of the atoms' spin on one S and one O, it has 1 O at 1.70 Å, where F had 4 Ca at 2.30 to 2.37 Å and 1 F at 2.75 Å (of which 4 Ca are now 2.73 to 4.03 Å away and 1 F is now 4.32 Å away), and lies 1.9 Å off the site, and one Ca atom has moved 1.5 Å away from the defect's site. At a charge of +3, it has 2 O at 1.61 to 1.68 Å and 1 Ca at 2.53 Å, where F had 4 Ca at 2.30 to 2.37 Å and 1 F at 2.75 Å (of which 3 Ca are now 2.71 to 3.81 Å away and 1 F is now 3.18 Å away), and lies 1.7 Å off the site, and one O atom has moved 0.9 Å towards the defect's site.", "In the study in r²SCAN, the last hole at a charge of +3 is bound hardly more deeply, if at all, than one that traps itself in the perfect crystal, which gains 1.17 eV with its self-interaction avoided. So it may belong or pass to the host, and that charge may not be stable. HSE06 often makes so wide a gap too narrow, by a few tenths of an eV or, in the widest, by over 2 eV, so levels may lie further from one edge or both than is given, and one just inside the true gap may be missed."], "on_the_method": {"known_error": "Only two deep acceptors' levels were checked, which were 0.06 and 0.13 eV deeper than measured."}}, "run_times": {"this_property": ["Our DFT code, r²SCAN single point (60 atoms, 20 k-points): 13 s on 16 vCPUs (AMD EPYC).", "Our DFT code, HSE06 single point with band energies (60 atoms, 6 k-points, bands at 1 k-point): 3.2 min on 32 vCPUs (AMD EPYC).", "Our DFT code, r²SCAN single point with band energies (60 atoms, 24 k-points, bands at 4 k-points): 23 s on 16 vCPUs (AMD EPYC).", "Our DFT code, r²SCAN DFPT Γ-point phonons, permittivity and Born charges with their ground state (60 atoms, 20 k-points, further k-points of its own for the field's response): 6.3 min on 16 vCPUs (AMD EPYC).", "pydefect, finite-size charge corrections, 21 runs: 2 to 3 s each on 4 vCPUs, summing to 50 s.", "Its runs, timed or not, include those on the perfect crystal, and the semilocal search for the defect's structures."]}}